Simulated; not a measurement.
{"formula": "Al2O3", "space_group": "C2/m", "property": "lattice thermal conductivity", "of": {"temperature_K": 600}, "method": {"name": "the phonons' Boltzmann equation with three-phonon, four-phonon and isotope scattering, and wave-like tunnelling between branches, on forces from r²SCAN", "program": "The DFT code, phono3py 4.13 and FourPhonon 1.3, with our own scripts for the force constants", "known_error": "In our test of r²SCAN near 300 K on 44 crystals that are bonded in three dimensions, it lay typically 13% above single crystals' measured values and 50% above polycrystals', and one in ten was off by a factor of 2."}, "notes": ["The conductivity is a mean over directions, for the perfect lattice as it is at 0 K, whether or not that survives to this temperature.", "The force constants were fitted to the forces in 142 randomly displaced supercells, with Born charges found by perturbation theory with r²SCAN.", "The strongest bonds set the cubic forces' share, which says little of a loosely held atom.", "The carriers' medians are weighted by the heat that each mode carries, and that of the free path needn't be the product of the other two. These medians follow whichever modes still carry the heat, so more scattering can raise them.", "Branches are counted from the lowest at each wavevector.", "The phonons' mesh has 918 wavevectors, and a listed mode's share of the heat is that of all its equivalent wavevectors together. The modes nearest Γ also stand for the longer waves that the mesh misses, so their shares, and those of the lowest frequencies, depend on the mesh.", "Tunnelling between branches is in the conductivity, and is left out of the shares of the heat and of the medians.", "The grains' walls are taken to scatter every phonon. The values by axis within one grain have the bulk crystal's tunnelling.", "An element's sites are numbered in the order in which the structure lists them.", "Wavevectors q are in the reciprocal axes of the conventional cell.", "The remaining notes are on the crystal's structure and ground state.", "A real form can lie above another if it is made at high pressure or temperature. DFT can also misrank two forms, as r²SCAN puts rutile above anatase, and hcp Co above bcc.", "The gap in r²SCAN is typically 20 to 30% too narrow, by our tests."], "values": {"conductivity_W_per_m_K": 17, "conductivity_by_axis_W_per_m_K": {"a": 13, "b": 22, "c": 15}, "principal_conductivities_W_per_m_K": [13, 15, 22], "isotopically_pure_conductivity_W_per_m_K": 17, "conductivity_in_100_nm_grains_W_per_m_K": 13, "conductivity_by_axis_within_one_100_nm_grain_W_per_m_K": {"a": 8.8, "b": 18, "c": 10}, "frequency_below_which_heat_is_carried_in_100_nm_grains_cm-1": {"50%": 212, "90%": 482}, "percent_of_heat_by_the_lowest_three_branches_in_100_nm_grains": 53, "lattice_thermal_diffusivity_mm2_per_s": 4.3, "isochoric_heat_capacity_MJ_per_m3_K": 3.88, "heat_carriers": {"median_free_path_nm": 16, "median_speed_km_per_s": 5.2, "median_lifetime_ps": 2.9, "percent_of_heat_capacity_that_carries_half_the_heat": 1.7}, "frequency_below_which_heat_is_carried_cm-1": {"50%": 157, "90%": 417}, "percent_of_heat_by_frequency_cm-1": {"0 to 100": 31, "100 to 200": 28, "200 to 300": 19, "300 to 400": 11, "400 to 500": 5, "500 to 600": 3, "over 600": 3}, "percent_of_heat_by_branch": {"1": 20, "2": 26, "3": 18, "4": 5, "5": 4, "6": 3, "7 to 30": 24}, "modes_that_carry_the_most_heat": [{"branch": 2, "at": "q = (0, 0, 1/9)", "equivalent_wavevectors": 2, "frequency_cm-1": 38, "speed_km_per_s": 5.9, "lifetime_ps": 85, "percent_of_heat": 2.8}, {"branch": 3, "at": "q = (0, 0, 1/9)", "equivalent_wavevectors": 2, "frequency_cm-1": 75, "speed_km_per_s": 11, "lifetime_ps": 24, "percent_of_heat": 2.6}, {"branch": 1, "at": "q = (0, 1/17, 1/9)", "equivalent_wavevectors": 4, "frequency_cm-1": 54, "speed_km_per_s": 6.2, "lifetime_ps": 37, "percent_of_heat": 2.4}, {"branch": 1, "at": "q = (1/3, 0, 0)", "equivalent_wavevectors": 2, "frequency_cm-1": 59, "speed_km_per_s": 6.0, "lifetime_ps": 43, "percent_of_heat": 2.1}, {"branch": 2, "at": "q = (0, 1/17, 1/9)", "equivalent_wavevectors": 4, "frequency_cm-1": 67, "speed_km_per_s": 6.8, "lifetime_ps": 23, "percent_of_heat": 1.8}, {"branch": 2, "at": "q = (0, 1/17, 0)", "equivalent_wavevectors": 2, "frequency_cm-1": 41, "speed_km_per_s": 6.2, "lifetime_ps": 41, "percent_of_heat": 1.5}, {"branch": 3, "at": "q = (1/3, 0, −1/9)", "equivalent_wavevectors": 2, "frequency_cm-1": 102, "speed_km_per_s": 9.5, "lifetime_ps": 11, "percent_of_heat": 1.2}, {"branch": 2, "at": "q = (1/3, 0, −1/9)", "equivalent_wavevectors": 2, "frequency_cm-1": 55, "speed_km_per_s": 5.3, "lifetime_ps": 35, "percent_of_heat": 1.2}], "heat_capacity_weighted_anharmonic_linewidth_percent_of_frequency": 1.6, "cubic_forces_at_classical_thermal_displacements_percent_of_harmonic": 17, "four_phonon_percent_of_heat_carrying_phonons_scattering": 8, "tunnelling_percent_of_conductivity": 5}, "structure": {"cell": {"a": 11.809, "b": 2.91, "c": 5.62, "beta": 104.05}, "sites": [["Al", "4i", 0.0904, 0, 0.2957], ["Al", "4i", 0.342, 0, 0.1828], ["O", "4i", 0.1606, 0, 0.6089], ["O", "4i", 0.1735, 0, 0.067], ["O", "4i", 0.4952, 0, 0.7573]], "relaxed_in": "r²SCAN", "starting_structure": "a measured one from the Crystallography Open Database"}, "ground_state": {"method": "r²SCAN", "program": "dft", "energy_above_hull_meV_per_atom": 21, "magnetic_order": "none"}, "notes_on_the_results": {"notes": ["The direction of the lowest principal value lies 9° from a.", "The conductivity would be 9% higher without four-phonon scattering, and 1% lower in the relaxation-time approximation.", "Our own correction for the longest sound waves, which phono3py's mesh samples poorly, gives 10% of the conductivity.", "Tunnelling isn't calculated again for the mean values without four-phonon scattering, with one isotope of each element and in grains, but is held at 0.87 W/(m K).", "By the fitted force constants, the lowest optical mode at Γ is 197 cm⁻¹, moving the atoms mostly along b, with 66% of its kinetic energy on Al (66% on Al1) and 34% on O (33% on O3); and the lowest mode of the waves that double the cell, at q = (1, 0, 1/2), is 120 cm⁻¹, moving the atoms mostly along b, with 61% of its kinetic energy on Al (32% on Al1 and 29% on Al2) and 39% on O (19% on O3 and 18% on O1).", "A separate calculation of its harmonic spectrum, by frozen waves, found no imaginary mode at its own wavevectors.", "The remaining notes are on the crystal's structure and ground state.", "The crystal lies 21 meV per atom above another structure of this formula, a measured one (COD 2300448) in space group R-3c."]}, "run_times": {"this_property": ["Drawing of randomly displaced supercells: 2 s on 4 vCPUs (Intel Xeon).", "r²SCAN single point, 137 runs: from 4 s (30 atoms, 2×2×2 k-mesh) to 44 s (50 atoms, 10 k-points) on 4 vCPUs, summing to 30 min.", "r²SCAN single point, 9 runs (50 atoms): from 4 s (12 k-points) to 14 s (18 k-points) on 16 vCPUs, summing to 59 s.", "r²SCAN DFPT permittivity and Born charges with their ground state (10 atoms, 96 k-points, further k-points of its own for the field's response): 11 s on 4 vCPUs (Intel Xeon 6975P-C).", "phono3py and FourPhonon, phonon Boltzmann transport with three-phonon scattering and randomly sampled four-phonon processes, after a fit of force constants to given forces (10 atoms, 918 three-phonon q-points): 4.2 min on 16 vCPUs (Intel Xeon).", "Together these used 3.4 vCPU-hours."]}}